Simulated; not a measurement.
{"property": "XPS core-level shifts at a defect", "host": "diamond", "formula": "C", "space_group": "Fd-3m", "defect": "Al on a site of C next to Al on a site of C", "symbol": "Al_C–Al_C(0)", "charge": 0, "series": ["Core-level shifts of Al in diamond", "Core-level shifts of the host's atoms around a guest on a site of C next to Al on a site of C in diamond"], "method": "Every value is calculated by DFT, and not measured, in the plane-wave PAW program VASP 6.6.1. The cell has 216 sites, on a lattice from r²SCAN in our DFT code, with one mean-value k-point, a cutoff of 410 eV and the PAW files Al_GW and C. The start is the lowest state of this charge in an earlier search of many sites, shapes and spins, in r²SCAN and HSE06. Its relaxation is in the meta-GGA r²SCAN, as a closed shell. That state's bonds, charges and core levels are used to choose at most three atoms, within 5.5 Å of the defect. On that structure, r²SCAN, the screened hybrid HSE06 and the GGA PBEsol give each one's binding energy as the difference of two total energies (ΔSCF), without and with a whole core hole. Its electron leaves the cell, the valence electrons relax, and the atoms and the other core electrons are held. The hole has no spin, and there is no spin–orbit coupling. Such an energy holds a constant of the PAW file, so only its shift is given, from a reference in the same supercell. Our own code aligns each cell with the perfect one by its far atoms' core levels, and takes out the potential of a charged defect's images, as Kumagai and Oba's point charges (Phys. Rev. B 89, 195205) in the crystal's calculated static permittivity. The warm-ups start from neutral atoms' density, which in a charged cell draws a harmless warning from VASP's mixer (BRMIX).", "definitions": "A positive shift is to a higher binding energy. It's that between two peaks of one sample, with one Fermi level, in the limit of few defects. A defect that moves the Fermi level also moves all the peaks together, which isn't counted. A charged defect's own potential is counted, with no screening by free carriers or by a nearby defect of the other sign. The initial-state part is from the Kohn–Sham core level in the ground state, and the screening part is the rest, which is negative where the electrons screen the hole better than at the reference. The final state is the one that an SCF with a closed shell reached, and there are no satellites, widths or intensities. Few atoms lie beside a dilute defect, so a shift doesn't show that its peak could be seen. A small v is a vacancy.", "lab_check": "This method missed its lab check, whose mark was a mean miss of 25%. On 36 shifts of a host's atom with one or two known bonds changed, r²SCAN's mean miss was 0.63 eV, or 56% of the measured shifts' mean size (59% in HSE06 and 52% in PBEsol). Of the 34 that were measured at 0.3 eV or more, it gave 33 the right sign and 1 almost no shift, but it gave the smaller shift of Si–H in silicon the wrong sign. All are lines of O, C, Si, Ge or As, so no metal's line was checked, and none was measured at a lone defect in a bulk crystal. They are of the same bond at a surface, at an interface or in a film, where its strain, screening and charge differ. Our shift was too large in 13 of the 14 where our defect was charged (mostly O–H), and too small in 15 of the 22 where it was neutral. On 6 shifts between two forms of a guest, mostly in heavily doped or implanted samples, r²SCAN's mean miss was 2.55 eV (89%), with every sign right. Most of that miss is from two shifts in SiO₂ between forms of opposite charge, which it made about 2.5 times too large.", "known_error": "In our tests in r²SCAN, a cell about twice as large moved 35 shifts at 16 charged defects by a mean 0.02 eV (1.5% of their mean size) and at most 0.08, and 12 shifts at 6 neutral ones by a mean 0.04 eV (6%) and at most 0.15, at a deep defect in silicon. A cutoff of 600 eV with harder PAW files for the light elements moved 20 shifts by a mean 0.01 eV (0.7%). Like atoms' core levels in the perfect cells differ by up to 0.04 eV, and mostly by under 0.01, so a shift of under 0.1 eV means little. Searching 61 defects again, with three times the random moves, found a lower state at 7 of their 183 stable charges (4%).", "notes": ["With one k-point, atoms that should be alike beside a deep defect in silicon can differ in their places and shifts, and the most shifted of them is the one given. This host has shown the same error.", "In our tests on a few gas molecules, the frozen core of this PAW file for Al put two Al 2p shifts a mean 0.15 eV (12%) off all-electron ΔSCF's in PySCF."], "lines": [{"line": "Al 2p", "atom": "Al1", "which": "the defect's own Al", "neighbours_in_r²SCAN": "6 C at 1.84 to 2.33 Å and 1 Al at 2.21 Å", "against": "the line of Al_C(-1) in the same crystal", "shift_eV": {"r²SCAN": 2.14, "HSE06": 2.24, "PBEsol": 2.05}, "agreement_between_methods": "The three methods agree on the sign. They span 0.19 eV, or 9% of their mean size.", "parts_in_r²SCAN_eV": {"initial_state": 2.2, "screening": -0.06}, "alignment_and_images_included_in_r²SCAN_eV": 0.69, "reference_sites_in_r²SCAN": [{"neighbours": "4 C at 1.77 Å"}]}, {"line": "Al 2p", "atom": "Al2", "which": "the defect's own Al", "neighbours_in_r²SCAN": "9 C at 1.77 to 2.15 Å and 1 Al at 2.21 Å", "against": "the line of Al_C(-1) in the same crystal", "shift_eV": {"r²SCAN": 4.29, "HSE06": 4.38, "PBEsol": 4.11}, "agreement_between_methods": "The three methods agree on the sign. They span 0.27 eV, or 6% of their mean size.", "parts_in_r²SCAN_eV": {"initial_state": 4.26, "screening": 0.03}, "alignment_and_images_included_in_r²SCAN_eV": 0.69, "reference_sites_in_r²SCAN": [{"neighbours": "4 C at 1.77 Å"}]}, {"line": "C 1s", "atom": "C7", "which": "the C whose bonds the defect changes most, or one of several such, which is on or near a site of its own, 1.8 Å from the nearest part of the defect", "neighbours_in_r²SCAN": "3 C at 1.51 to 1.52 Å and 1 Al at 1.84 Å", "against": "the line of C in the perfect crystal", "shift_eV": {"r²SCAN": -2.45, "HSE06": -2.5, "PBEsol": -2.36}, "agreement_between_methods": "The three methods agree on the sign. They span 0.14 eV, or 6% of their mean size.", "parts_in_r²SCAN_eV": {"initial_state": -2.52, "screening": 0.07}, "alignment_and_images_included_in_r²SCAN_eV": 0.12, "reference_sites_in_r²SCAN": [{"neighbours": "4 C at 1.54 Å"}]}], "structure_in_r²SCAN": {"shape": "One Al lies 0.36 Å from a 4-fold site of C, with 6 C at 1.84 to 2.33 Å and 1 Al at 2.21 Å. One Al lies between the sites, with 9 C at 1.77 to 2.15 Å and 1 Al at 2.21 Å. A 4-fold site of C is empty, 1.18 Å from the Al and 1.03 Å from the Al. Those two atoms are 2.21 Å apart.", "largest_force_eV_per_Å": 0.03, "triplet_above_the_closed_shell_at_this_structure_and_k_point_eV": 4.14, "nearest_and_most_shifted_atoms": {"columns": "atom, x, y and z (Å from the defect's middle), and initial-state shift (eV; Al 2p and C 1s) from its own site in the perfect crystal, or for one of the defect's own atoms from its reference", "rows": ["Al1 -0.653 0.653 -0.653 +2.20", "Al2 0.625 -0.625 0.625 +4.26", "C3 -1.081 -0.965 0.964 -1.04", "C4 0.964 1.082 0.964 -1.04", "C5 0.967 -0.967 -1.081 -1.04", "C6 -1.821 -0.159 -1.820 -2.52", "C7 0.159 1.821 -1.821 -2.52", "C8 -1.822 1.822 0.158 -2.52", "C9 -0.049 -1.865 1.865 +1.41", "C10 1.865 0.050 1.865 +1.41", "C11 1.866 -1.865 -0.051 +1.40", "C12 0.905 -0.905 2.740 +1.31", "C13 2.741 -0.905 0.904 +1.30", "C14 0.906 -2.741 0.904 +1.30", "C15 1.852 -0.026 -1.826 -0.06", "C16 0.027 -1.852 -1.826 -0.06"]}, "references": {"Al_C(-1)": "One Al lies on a 4-fold site of C, with 4 C at 1.77 Å."}, "primitive_cell_Å": ["0.0000 1.7799 -1.7799", "-1.7799 -1.7799 0.0000", "0.0000 1.7799 1.7799"], "supercell_matrix": [[-3, 0, 3], [-3, 0, -3], [-3, -6, -3]], "nearest_image_Å": 10.7}, "run_times": ["r²SCAN relaxation in VASP, with core levels and a triplet's single point, 2 runs (216 atoms): 333 to 411 s each on 16 vCPUs (AMD EPYC).", "r²SCAN relaxation of the perfect cell in VASP, with core levels and Bader charges (216 atoms): 156 s on 16 vCPUs (AMD EPYC).", "r²SCAN single point in VASP, and its Bader charges in critic2 (216 atoms): 141 s on 16 vCPUs (AMD EPYC).", "r²SCAN single points without a core hole and with each, in VASP, from a semilocal warm-up, 3 runs (216 atoms): 201 to 292 s each on 16 vCPUs (AMD EPYC, Intel Xeon).", "HSE06 single point without a core hole, in VASP, from a semilocal warm-up, 3 runs (216 atoms): 266 to 385 s each on 16 vCPUs (AMD EPYC).", "HSE06 single point with a core hole, in VASP, from a semilocal warm-up, 5 runs (216 atoms): 319 to 534 s each on 16 vCPUs (AMD EPYC, Intel Xeon).", "PBEsol single points without a core hole and with each, in VASP, from a semilocal warm-up, 3 runs (216 atoms): 115 to 257 s each on 16 vCPUs (AMD EPYC).", "PBEsol single point without a core hole, in VASP, from a semilocal warm-up (216 atoms): 80 s on 16 vCPUs (AMD EPYC)."]}